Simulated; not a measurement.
{"formula": "Cu2AlBS4", "space_group": "I-4", "property": "relaxed structure and formation energy", "method": {"name": "r²SCAN", "program": "dft", "known_error": "On compounds other than oxides and halides in our tests, it missed measured formation enthalpies by 0.06 eV per atom and volumes by 1.6% on average. Its competing phases and elements may have used any of our builds. Put on one zero, their energies agreed within 0.13 meV per atom in nine of ten, but about one magnetic run in fifty ended in another state."}, "notes": ["A learned potential took the relaxation's first steps, and DFT finished it. No distortion of lower symmetry was looked for, except any that an order of spins or orbitals brings, so the crystal may be unstable against one.", "The hull is built from a list of measured and predicted phases of these elements, in the same method. Most of those were relaxed by a learned potential and then loosely by DFT, which in a few left the potential's cell as it was.", "In our tests the cohesive energies of 22 transition metals missed by 0.4 eV per atom on average, and a compound carries its elements' errors in proportion.", "A label such as Cu1 counts that element's sites, in the structure's order.", "Our list of phases has no other structure of this formula, so none was compared.", "r²SCAN puts Cu's and Ag's filled d levels too high, so such a compound's gap is typically 0.6 to 1.1 eV too narrow, and can close."], "structure": {"cell": {"a": 5.122, "c": 9.85}, "sites": [["Cu", "2a", 0, 0, 0], ["Cu", "2c", 0, 0.5, 0.25], ["Al", "2b", 0, 0, 0.5], ["B", "2d", 0, 0.5, 0.75], ["S", "8g", 0.2192, 0.2794, 0.6362]], "relaxed_in": "r²SCAN", "before_relaxation": {"source": "a calculated one, made by putting other elements into a structure from the Materials Project or the Crystallography Open Database and relaxing it with the learned potential PET-OMat", "space_group": "I-4", "cell": {"a": 5.165, "c": 9.842}, "sites": [["Cu", "2a", 0, 0, 0], ["Cu", "2c", 0, 0.5, 0.25], ["Al", "2b", 0, 0, 0.5], ["B", "2d", 0, 0.5, 0.75], ["S", "8g", 0.2179, 0.2806, 0.6365]]}}, "values": {"formation_energy_eV_per_atom": -0.696, "energy_above_hull_meV_per_atom": 12, "cohesive_energy_eV_per_atom": 4.37, "band_gap_eV": 2.15, "gap_is_direct": true, "least_direct_gap_eV": 2.15, "density_g_per_cm3": 3.77, "volume_Å3_per_atom": 16.15, "magnetic_order": "none", "dimensions_of_bonding": 3, "is_polar": false, "nearest_neighbours_Å": {"B–S": 1.95, "Al–S": 2.26, "Cu–S": 2.27}, "neighbours": {"Cu1": "4 S at 2.27 Å [CuS₄ tetrahedron]", "Cu2": "4 S at 2.32 Å [CuS₄ tetrahedron, angles 104 to 122°]", "Al": "4 S at 2.26 Å [AlS₄ tetrahedron]", "B": "4 S at 1.95 Å", "S": "1 B at 1.95 Å, 1 Al at 2.26 Å and 2 Cu at 2.27 and 2.32 Å"}, "shortest_distances_of_other_pairs_Å": {"Cu–Cu": 3.55, "Cu–Al": 3.55}, "lowest_mixture_of_other_formulas": [{"formula": "CuAlS2", "space_group": "I-42d", "share_of_atoms": 0.5, "formation_energy_eV_per_atom": -0.971, "structure_is_from": "the Materials Project"}, {"formula": "CuBS2", "space_group": "I-42d", "share_of_atoms": 0.5, "formation_energy_eV_per_atom": -0.446, "structure_is_from": "the Materials Project"}], "energy_above_that_mixture_meV_per_atom": 12}, "notes_on_the_results": {"notes": ["Through its 4 S, each Cu shares corners with 4 Cu (Cu–S–Cu 102°), 4 Al and 4 B. Through its 4 S, Al shares corners with 8 Cu and 4 B. Through its 4 S, B shares corners with 8 Cu and 4 Al.", "The formation energy is relative to fcc Cu, fcc Al, α-rhombohedral B and orthorhombic S₈.", "No moments survive from a start with parallel spins.", "The band gap is direct, at Γ."]}, "run_times": {"relaxation_and_ground_state": ["The learned potential PET-MAD, first guess at the structure, which DFT may not use (8 atoms): 7 s on 4 vCPUs (AMD EPYC).", "r²SCAN single point, 2 runs (8 atoms): 10 s (75 k-points, spin-polarised) and 10 s (300 k-points) on 4 vCPUs (AMD EPYC).", "r²SCAN relaxation (8 atoms, 75 k-points, 5 steps): 9 s on 4 vCPUs (AMD EPYC).", "r²SCAN single point with band energies, 2 runs (8 atoms, 75 k-points): 6 s (bands at 3 k-points) and 14 s (bands at 80 k-points) on 4 vCPUs.", "Together these used 3.7 vCPU-minutes."]}}